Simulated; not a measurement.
{"material": "amorphous SrO on InAs", "family": "amorphous insulators on silicon, germanium and other cubic channels", "design": {"channel": "InAs", "host": "Sr", "guest": null, "share": 0.1, "nitrogen": 0}, "what": "one periodic stack of amorphous SrO and InAs(001), with two interfaces", "formula": "In48Sr75As40O87", "method": "A stack is periodic, with two abrupt interfaces on InAs(001), and has no native oxide, interlayer, hydrogen or fixed charge. Both of the channel's faces end in In. The insulator has just enough extra anions to take the electrons of the faces' cut bonds. The insulator was melted and quenched between the faces by the learned potential PET-MAD, with every mass set to 25 u, under restraints that keep the channel whole, its back bonds free of anions, the anions apart and the film unpolarised. Then r²SCAN relaxed it for up to about eight steps at one k-point, with the channel's inner planes held, and lined up the two sides by the potentials at their atoms. The insulator's edges are medians over 6 cells of the glass alone, which PET-MAD quenched and r²SCAN relaxed. They are from PBE0 with 1/ε∞ of exact exchange, in one snapshot of PET-MAD's zero-point and 300 K vibrations. The channel's edges are HSE06's at r²SCAN's lattice, with the valence edge raised as spin–orbit coupling raises r²SCAN's. The code is our DFT code, but for the channel's lattice and spin–orbit shift and the glass's ε∞, which are VASP's.", "check_against_measurements": {"summary": "This method failed its check, against internal photoemission from one group on 12 channels and photoemission from seven groups on silicon. Between channels, a change in the insulator's conduction edge over the channel's valence edge was 0.68 eV off (root mean square), where 0.5 was allowed and predicting no change gives 0.70. A change of insulator was 0.69 eV off for electrons, against 0.64, and 0.87 for holes, against 0.92. Without silica, both were about twice as far off as predicting no change. Against internal photoemission, the conduction edges of insulators other than silica lay 0.5 eV too low on silicon, on average, and 0.5 eV too high on germanium. Barriers for holes were 0.7 eV too high on average, and Al₂O₃'s and HfO₂'s on silicon 0.9 to 2.3 eV too high. Nine of the alloy channels weren't compared, SiGe among them. The channel's gap, which the barrier for electrons subtracts, is unchecked, as are the density, the permittivity and the bonds.", "properties": {}}, "caveats": ["The potential feels no long-range field, and it sets where the ions near the interface end up, and so the interface's dipole. Melting eight pairs again in r²SCAN moved their mean barriers by up to 0.7 eV, and the standard errors leave that out.", "A stack has a gap if r²SCAN gives it over 0.3 eV at its one k-point. The others are averaged in, and the mean is unsound if they are the majority.", "By our own rule, a cell is partly crystallised if its cations' strongest Bragg peak is over half a perfect crystal's. Glassy ones have 0.15 to 0.4 of it, and some lie between.", "The hybrid's gaps of these glasses can miss those of real films by about 2 eV either way. Silica's is 9.9 eV against a measured 8.9 (Afanas'ev and Stesmans, 2000)."], "this_stack": {"electron_barrier_ev": 2.607, "hole_barrier_ev": 1.282, "r2scan_gap_at_one_k_point_ev": 0.982}, "mean_of_all_stacks": {"electron_barrier_ev": 2.475, "hole_barrier_ev": 1.414, "percent_with_a_gap": 90.0}, "partly_crystallised": false, "strongest_bragg_peak_of_the_cations": 0.308, "mean_atom_of_the_channel_faces": {"bonds_to_insulator_anions": 2.125, "bonds_to_insulator_cations": 0.0, "bonds_along_the_face": 0.0, "share_with_under_four_bonds": 0.0}, "largest_force_left_ev_angstrom": 0.219, "quench_ps": 13.8, "structure_from_learned_potential": {"lattice_angstrom": [[12.219, 0.0, 0.0], [0.0, 12.219, 0.0], [0.0, 0.0, 38.881]], "sites_fractional": [["In", 0.9897, 0.9866, 0.3922], ["In", 0.2864, 0.2729, 0.3922], ["In", 0.9524, 0.4829, 0.3972], ["In", 0.2722, 0.7697, 0.3912], ["In", 0.4896, 0.9924, 0.3965], ["In", 0.7283, 0.2708, 0.3979], ["In", 0.4712, 0.5248, 0.3898], ["In", 0.7765, 0.7612, 0.3972], ["As", 0.1189, 0.3761, 0.3586], ["As", 0.3845, 0.1261, 0.355], ["As", 0.1297, 0.8818, 0.3541], ["As", 0.3665, 0.6407, 0.3466], ["As", 0.6135, 0.3912, 0.3557], ["As", 0.8609, 0.13, 0.3591], ["As", 0.6287, 0.8732, 0.3575], ["As", 0.8705, 0.6242, 0.3547], ["In", 0.9978, 0.2487, 0.3166], ["In", 0.2534, 0.0044, 0.3139], ["In", 0.0036, 0.7517, 0.3149], ["In", 0.2413, 0.495, 0.3142], ["In", 0.5057, 0.2552, 0.3144], ["In", 0.7489, 0.0005, 0.3157], ["In", 0.5099, 0.7579, 0.3131], ["In", 0.7465, 0.4986, 0.3141], ["As", 0.125, 0.125, 0.275], ["As", 0.375, 0.375, 0.275], ["As", 0.125, 0.625, 0.275], ["As", 0.375, 0.875, 0.275], ["As", 0.625, 0.125, 0.275], ["As", 0.875, 0.375, 0.275], ["As", 0.625, 0.625, 0.275], ["As", 0.875, 0.875, 0.275], ["In", 0.0, 0.0, 0.2357], ["In", 0.25, 0.25, 0.2357], ["In", 0.0, 0.5, 0.2357], ["In", 0.25, 0.75, 0.2357], ["In", 0.5, 0.0, 0.2357], ["In", 0.75, 0.25, 0.2357], ["In", 0.5, 0.5, 0.2357], ["In", 0.75, 0.75, 0.2357], ["As", 0.125, 0.375, 0.1964], ["As", 0.375, 0.125, 0.1964], ["As", 0.125, 0.875, 0.1964], ["As", 0.375, 0.625, 0.1964], ["As", 0.625, 0.375, 0.1964], ["As", 0.875, 0.125, 0.1964], ["As", 0.625, 0.875, 0.1964], ["As", 0.875, 0.625, 0.1964], ["In", 0.0, 0.25, 0.1571], ["In", 0.25, 0.0, 0.1571], ["In", 0.0, 0.75, 0.1571], ["In", 0.25, 0.5, 0.1571], ["In", 0.5, 0.25, 0.1571], ["In", 0.75, 0.0, 0.1571], ["In", 0.5, 0.75, 0.1571], ["In", 0.75, 0.5, 0.1571], ["As", 0.125, 0.125, 0.1178], ["As", 0.375, 0.375, 0.1178], ["As", 0.125, 0.625, 0.1178], ["As", 0.375, 0.875, 0.1178], ["As", 0.625, 0.125, 0.1178], ["As", 0.875, 0.375, 0.1178], ["As", 0.625, 0.625, 0.1178], ["As", 0.875, 0.875, 0.1178], ["In", 0.0054, 0.994, 0.0796], ["In", 0.2456, 0.258, 0.0787], ["In", 0.0058, 0.4947, 0.0779], ["In", 0.2594, 0.7427, 0.0785], ["In", 0.5082, 0.9915, 0.0787], ["In", 0.7518, 0.2507, 0.0801], ["In", 0.4962, 0.5042, 0.0782], ["In", 0.7501, 0.752, 0.077], ["As", 0.1428, 0.3937, 0.0355], ["As", 0.3891, 0.1355, 0.0439], ["As", 0.1414, 0.8761, 0.0394], ["As", 0.3778, 0.623, 0.0339], ["As", 0.6337, 0.3841, 0.041], ["As", 0.8818, 0.1259, 0.0425], ["As", 0.6219, 0.8664, 0.0344], ["As", 0.887, 0.6264, 0.0363], ["In", 0.031, 0.2355, 0.0084], ["In", 0.2608, 0.0224, 0.0059], ["In", 0.035, 0.7387, 0.0004], ["In", 0.2648, 0.5325, 0.9799], ["In", 0.5191, 0.25, 0.004], ["In", 0.7366, 0.0247, 0.0053], ["In", 0.5133, 0.716, 0.9867], ["In", 0.748, 0.5092, 0.9995], ["O", 0.9416, 0.4476, 0.5793], ["O", 0.2039, 0.7978, 0.7828], ["O", 0.5738, 0.9922, 0.4419], ["Sr", 0.7885, 0.3049, 0.4856], ["O", 0.6551, 0.2451, 0.4446], ["O", 0.0078, 0.0057, 0.7993], ["O", 0.5003, 0.7913, 0.6203], ["Sr", 0.9883, 0.4876, 0.5073], ["Sr", 0.3329, 0.6597, 0.4815], ["Sr", 0.7803, 0.2294, 0.9481], ["O", 0.3786, 0.3991, 0.4125], ["O", 0.0056, 0.5712, 0.7671], ["O", 0.4025, 0.4959, 0.5897], ["Sr", 0.7919, 0.4175, 0.6211], ["Sr", 0.834, 0.6385, 0.6834], ["Sr", 0.3631, 0.6464, 0.8796], ["O", 0.7146, 0.9237, 0.8457], ["O", 0.2395, 0.796, 0.8944], ["Sr", 0.5126, 0.4381, 0.5404], ["Sr", 0.3781, 0.9397, 0.633], ["O", 0.0592, 0.0334, 0.6471], ["Sr", 0.2725, 0.2391, 0.9478], ["Sr", 0.6409, 0.2865, 0.7825], ["Sr", 0.3311, 0.9101, 0.5232], ["Sr", 0.9547, 0.0146, 0.7047], ["Sr", 0.5503, 0.8355, 0.56], ["O", 0.1432, 0.1262, 0.9869], ["Sr", 0.0055, 0.4519, 0.9543], ["Sr", 0.5516, 0.0886, 0.7309], ["Sr", 0.3955, 0.1979, 0.8405], ["O", 0.9678, 0.1046, 0.5684], ["Sr", 0.0906, 0.1309, 0.849], ["O", 0.3182, 0.998, 0.9558], ["O", 0.9814, 0.8458, 0.5829], ["Sr", 0.3733, 0.1445, 0.5594], ["O", 0.7721, 0.0669, 0.7314], ["O", 0.9969, 0.7313, 0.8407], ["Sr", 0.3305, 0.6872, 0.6126], ["Sr", 0.8026, 0.9952, 0.7913], ["Sr", 0.168, 0.1706, 0.6719], ["O", 0.2623, 0.032, 0.8264], ["Sr", 0.8446, 0.9762, 0.8898], ["Sr", 0.1123, 0.9879, 0.5878], ["Sr", 0.0257, 0.2509, 0.4336], ["O", 0.2452, 0.2116, 0.8867], ["Sr", 0.0107, 0.0216, 0.9518], ["Sr", 0.8092, 0.7422, 0.8363], ["O", 0.0243, 0.0544, 0.4404], ["Sr", 0.8851, 0.6617, 0.5749], ["Sr", 0.7751, 0.796, 0.96], ["O", 0.2201, 0.2405, 0.4399], ["Sr", 0.5821, 0.5018, 0.8372], ["O", 0.8529, 0.8596, 0.6703], ["Sr", 0.0143, 0.4483, 0.7175], ["O", 0.0745, 0.8746, 0.7204], ["Sr", 0.0002, 0.0998, 0.5071], ["O", 0.3888, 0.6343, 0.7343], ["O", 0.791, 0.7622, 0.9012], ["O", 0.7923, 0.1857, 0.8114], ["Sr", 0.4442, 0.9373, 0.8072], ["O", 0.7881, 0.1685, 0.8922], ["O", 0.4953, 0.0114, 0.5411], ["Sr", 0.6407, 0.1203, 0.852], ["Sr", 0.5145, 0.0235, 0.9429], ["O", 0.574, 0.591, 0.8915], ["Sr", 0.281, 0.0017, 0.8912], ["O", 0.0199, 0.5137, 0.4436], ["Sr", 0.4687, 0.7872, 0.6954], ["O", 0.153, 0.6212, 0.591], ["Sr", 0.5394, 0.5025, 0.7216], ["Sr", 0.0464, 0.2827, 0.5806], ["Sr", 0.1633, 0.3973, 0.8807], ["O", 0.793, 0.6172, 0.6262], ["O", 0.2828, 0.7973, 0.6661], ["Sr", 0.322, 0.648, 0.7926], ["O", 0.6505, 0.6247, 0.9746], ["O", 0.5184, 0.1185, 0.7951], ["O", 0.2193, 0.6682, 0.4285], ["Sr", 0.7709, 0.274, 0.7007], ["O", 0.9077, 0.8569, 0.4143], ["O", 0.5223, 0.8286, 0.9466], ["O", 0.6118, 0.5133, 0.7766], ["Sr", 0.5292, 0.7917, 0.4481], ["O", 0.551, 0.9761, 0.6765], ["Sr", 0.7748, 0.9769, 0.4466], ["O", 0.1782, 0.8371, 0.4893], ["O", 0.474, 0.2585, 0.5164], ["Sr", 0.5961, 0.1016, 0.6304], ["O", 0.2053, 0.422, 0.9445], ["Sr", 0.5382, 0.4826, 0.9402], ["O", 0.0494, 0.6282, 0.6833], ["Sr", 0.5821, 0.1064, 0.495], ["O", 0.3665, 0.4669, 0.4977], ["O", 0.7549, 0.2183, 0.6397], ["Sr", 0.2771, 0.2728, 0.4992], ["Sr", 0.9978, 0.7675, 0.7679], ["O", 0.7906, 0.5228, 0.8382], ["O", 0.1408, 0.6493, 0.9692], ["O", 0.0496, 0.9899, 0.8917], ["O", 0.6286, 0.137, 0.9831], ["O", 0.4715, 0.7308, 0.8292], ["O", 0.5869, 0.2962, 0.7216], ["O", 0.8017, 0.997, 0.9561], ["O", 0.4787, 0.0251, 0.8813], ["O", 0.86, 0.3556, 0.419], ["O", 0.3817, 0.1463, 0.6226], ["Sr", 0.1084, 0.7451, 0.5431], ["O", 0.4995, 0.595, 0.4365], ["Sr", 0.2132, 0.0015, 0.454], ["Sr", 0.698, 0.7973, 0.6263], ["O", 0.456, 0.3054, 0.9591], ["Sr", 0.245, 0.497, 0.5514], ["Sr", 0.8213, 0.9368, 0.5505], ["Sr", 0.2033, 0.7153, 0.7154], ["Sr", 0.166, 0.9956, 0.7629], ["Sr", 0.8412, 0.3163, 0.8539], ["O", 0.97, 0.255, 0.9596], ["Sr", 0.1344, 0.8651, 0.8376], ["Sr", 0.7304, 0.6583, 0.4996], ["O", 0.5252, 0.8919, 0.7511], ["Sr", 0.8099, 0.5274, 0.7749], ["O", 0.2319, 0.3035, 0.5621], ["O", 0.9269, 0.6737, 0.5109], ["O", 0.3643, 0.8891, 0.4177], ["Sr", 0.0397, 0.7226, 0.9051], ["O", 0.5636, 0.3113, 0.8435], ["O", 0.2737, 0.8712, 0.5802], ["Sr", 0.0377, 0.5395, 0.8283], ["Sr", 0.5978, 0.7214, 0.7706], ["O", 0.7795, 0.437, 0.9522], ["Sr", 0.5228, 0.4034, 0.4609], ["Sr", 0.8689, 0.0647, 0.6226], ["O", 0.9915, 0.2871, 0.4938], ["O", 0.8607, 0.3595, 0.7511], ["O", 0.2449, 0.5385, 0.8445], ["O", 0.7946, 0.7798, 0.7744], ["O", 0.1572, 0.5813, 0.503], ["Sr", 0.7083, 0.8865, 0.7114], ["O", 0.7122, 0.9763, 0.5992], ["O", 0.4699, 0.7692, 0.5063], ["Sr", 0.9605, 0.2214, 0.7776], ["O", 0.7264, 0.7594, 0.5541], ["Sr", 0.2909, 0.7944, 0.9521], ["O", 0.9918, 0.5236, 0.8986], ["Sr", 0.7851, 0.5633, 0.9007], ["Sr", 0.0526, 0.5143, 0.6318], ["Sr", 0.0441, 0.7197, 0.4586], ["O", 0.9742, 0.8204, 0.9587], ["Sr", 0.0498, 0.8186, 0.6548], ["O", 0.3913, 0.6163, 0.9517], ["Sr", 0.3208, 0.338, 0.6171], ["O", 0.7226, 0.7713, 0.4471], ["O", 0.2292, 0.0826, 0.512], ["Sr", 0.2143, 0.4824, 0.4446], ["O", 0.0304, 0.3173, 0.8356], ["O", 0.7939, 0.0686, 0.4992], ["Sr", 0.587, 0.8031, 0.8827], ["O", 0.6432, 0.6831, 0.7072], ["O", 0.8703, 0.4407, 0.6762], ["O", 0.1397, 0.3361, 0.6411], ["O", 0.6788, 0.4606, 0.5036], ["O", 0.0829, 0.1582, 0.7274]]}, "structure_after_r2scan": {"lattice_angstrom": [[12.219, 0.0, 0.0], [0.0, 12.219, 0.0], [0.0, 0.0, 38.881]], "sites_fractional": [["In", 0.9853, 0.9892, 0.3906], ["In", 0.2797, 0.275, 0.3919], ["In", 0.9622, 0.4852, 0.392], ["In", 0.2674, 0.763, 0.3903], ["In", 0.4823, 0.9902, 0.3955], ["In", 0.7372, 0.263, 0.3957], ["In", 0.4764, 0.5147, 0.3911], ["In", 0.773, 0.7644, 0.396], ["As", 0.1235, 0.3791, 0.3553], ["As", 0.3788, 0.127, 0.355], ["As", 0.1275, 0.8797, 0.3538], ["As", 0.3714, 0.6348, 0.3479], ["As", 0.6149, 0.3852, 0.3556], ["As", 0.8604, 0.1257, 0.3552], ["As", 0.6244, 0.8744, 0.3565], ["As", 0.8683, 0.6287, 0.3532], ["In", 0.9976, 0.2484, 0.3166], ["In", 0.2516, 0.0028, 0.3143], ["In", 0.0022, 0.7516, 0.3149], ["In", 0.2453, 0.4973, 0.3138], ["In", 0.5034, 0.2532, 0.3148], ["In", 0.7464, 0.9968, 0.3149], ["In", 0.5079, 0.7559, 0.3134], ["In", 0.746, 0.4973, 0.3146], ["As", 0.125, 0.125, 0.275], ["As", 0.375, 0.375, 0.275], ["As", 0.125, 0.625, 0.275], ["As", 0.375, 0.875, 0.275], ["As", 0.625, 0.125, 0.275], ["As", 0.875, 0.375, 0.275], ["As", 0.625, 0.625, 0.275], ["As", 0.875, 0.875, 0.275], ["In", 0.0, 0.0, 0.2357], ["In", 0.25, 0.25, 0.2357], ["In", 0.0, 0.5, 0.2357], ["In", 0.25, 0.75, 0.2357], ["In", 0.5, 0.0, 0.2357], ["In", 0.75, 0.25, 0.2357], ["In", 0.5, 0.5, 0.2357], ["In", 0.75, 0.75, 0.2357], ["As", 0.125, 0.375, 0.1964], ["As", 0.375, 0.125, 0.1964], ["As", 0.125, 0.875, 0.1964], ["As", 0.375, 0.625, 0.1964], ["As", 0.625, 0.375, 0.1964], ["As", 0.875, 0.125, 0.1964], ["As", 0.625, 0.875, 0.1964], ["As", 0.875, 0.625, 0.1964], ["In", 0.0, 0.25, 0.1571], ["In", 0.25, 0.0, 0.1571], ["In", 0.0, 0.75, 0.1571], ["In", 0.25, 0.5, 0.1571], ["In", 0.5, 0.25, 0.1571], ["In", 0.75, 0.0, 0.1571], ["In", 0.5, 0.75, 0.1571], ["In", 0.75, 0.5, 0.1571], ["As", 0.125, 0.125, 0.1178], ["As", 0.375, 0.375, 0.1178], ["As", 0.125, 0.625, 0.1178], ["As", 0.375, 0.875, 0.1178], ["As", 0.625, 0.125, 0.1178], ["As", 0.875, 0.375, 0.1178], ["As", 0.625, 0.625, 0.1178], ["As", 0.875, 0.875, 0.1178], ["In", 0.003, 0.9953, 0.079], ["In", 0.2461, 0.2559, 0.0782], ["In", 0.0054, 0.4941, 0.0772], ["In", 0.2583, 0.7425, 0.0778], ["In", 0.5078, 0.9911, 0.0785], ["In", 0.7529, 0.2488, 0.0796], ["In", 0.495, 0.505, 0.0777], ["In", 0.7465, 0.7533, 0.0771], ["As", 0.1403, 0.3878, 0.0348], ["As", 0.3814, 0.1266, 0.0432], ["As", 0.1323, 0.8701, 0.0394], ["As", 0.373, 0.6199, 0.0334], ["As", 0.6262, 0.3759, 0.0414], ["As", 0.8778, 0.1229, 0.0408], ["As", 0.6147, 0.8621, 0.0347], ["As", 0.8723, 0.6191, 0.0377], ["In", 0.027, 0.2309, 0.0054], ["In", 0.2515, 0.0137, 0.0046], ["In", 0.0162, 0.7307, 0.0022], ["In", 0.2505, 0.5236, 0.9809], ["In", 0.5104, 0.2428, 0.0035], ["In", 0.7289, 0.0188, 0.0044], ["In", 0.4978, 0.7149, 0.9838], ["In", 0.7335, 0.5028, 0.9991], ["O", 0.916, 0.4246, 0.5762], ["O", 0.1753, 0.7845, 0.7811], ["O", 0.5635, 0.9883, 0.4412], ["Sr", 0.7751, 0.2589, 0.5012], ["O", 0.6935, 0.2231, 0.4445], ["O", 0.9822, 0.9963, 0.799], ["O", 0.48, 0.7654, 0.6173], ["Sr", 0.9838, 0.4711, 0.5072], ["Sr", 0.3515, 0.6232, 0.4791], ["Sr", 0.7707, 0.2243, 0.9481], ["O", 0.381, 0.3924, 0.4134], ["O", 0.9727, 0.5532, 0.7664], ["O", 0.3964, 0.4703, 0.591], ["Sr", 0.7662, 0.4001, 0.6187], ["Sr", 0.8013, 0.6092, 0.6823], ["Sr", 0.3349, 0.6347, 0.8782], ["O", 0.6929, 0.9097, 0.8465], ["O", 0.2116, 0.7842, 0.8923], ["Sr", 0.5215, 0.4119, 0.5446], ["Sr", 0.3616, 0.9138, 0.6285], ["O", 0.0146, 0.0142, 0.6475], ["Sr", 0.2614, 0.2347, 0.945], ["Sr", 0.6124, 0.2671, 0.7806], ["Sr", 0.3088, 0.8899, 0.5222], ["Sr", 0.9178, 0.9917, 0.7032], ["Sr", 0.5344, 0.7992, 0.5579], ["O", 0.1384, 0.1202, 0.9843], ["Sr", 0.9931, 0.4518, 0.9529], ["Sr", 0.5326, 0.0618, 0.7283], ["Sr", 0.3591, 0.194, 0.8312], ["O", 0.9707, 0.0797, 0.565], ["Sr", 0.0695, 0.117, 0.848], ["O", 0.3051, 0.9728, 0.9555], ["O", 0.9626, 0.8104, 0.5853], ["Sr", 0.3621, 0.1283, 0.5578], ["O", 0.7417, 0.0441, 0.7323], ["O", 0.9699, 0.7188, 0.8365], ["Sr", 0.3112, 0.6594, 0.614], ["Sr", 0.7769, 0.981, 0.7925], ["Sr", 0.1287, 0.1512, 0.67], ["O", 0.2396, 0.0182, 0.8253], ["Sr", 0.8209, 0.9708, 0.8895], ["Sr", 0.0893, 0.9545, 0.5929], ["Sr", 0.008, 0.2553, 0.4386], ["O", 0.229, 0.1984, 0.8843], ["Sr", 0.9997, 0.012, 0.9507], ["Sr", 0.7806, 0.7275, 0.8357], ["O", 0.0196, 0.0576, 0.438], ["Sr", 0.8561, 0.6361, 0.5727], ["Sr", 0.7581, 0.7871, 0.9586], ["O", 0.2035, 0.2605, 0.4387], ["Sr", 0.5535, 0.4824, 0.8373], ["O", 0.8218, 0.8183, 0.6755], ["Sr", 0.9842, 0.4318, 0.7173], ["O", 0.0446, 0.856, 0.719], ["Sr", 0.0081, 0.0632, 0.5049], ["O", 0.3608, 0.6145, 0.734], ["O", 0.791, 0.7459, 0.9008], ["O", 0.7624, 0.1695, 0.8113], ["Sr", 0.4127, 0.918, 0.8042], ["O", 0.7573, 0.1604, 0.8923], ["O", 0.4748, 0.981, 0.5461], ["Sr", 0.6069, 0.1066, 0.852], ["Sr", 0.5018, 0.0103, 0.9442], ["O", 0.5509, 0.5791, 0.8912], ["Sr", 0.2696, 0.9884, 0.8892], ["O", 0.0121, 0.4992, 0.4417], ["Sr", 0.4465, 0.7651, 0.6944], ["O", 0.142, 0.5838, 0.5886], ["Sr", 0.5049, 0.4768, 0.7206], ["Sr", 0.0386, 0.2668, 0.5706], ["Sr", 0.1393, 0.3838, 0.8794], ["O", 0.7646, 0.6019, 0.6245], ["O", 0.2663, 0.7782, 0.6646], ["Sr", 0.2879, 0.6309, 0.7918], ["O", 0.6316, 0.6124, 0.9743], ["O", 0.4899, 0.0979, 0.7934], ["O", 0.2199, 0.668, 0.4298], ["Sr", 0.7423, 0.2565, 0.6984], ["O", 0.8986, 0.8642, 0.4123], ["O", 0.5517, 0.8245, 0.9472], ["O", 0.5778, 0.4866, 0.7764], ["Sr", 0.524, 0.7869, 0.446], ["O", 0.5394, 0.9438, 0.6737], ["Sr", 0.7657, 0.9911, 0.4443], ["O", 0.1323, 0.8547, 0.4915], ["O", 0.4927, 0.2344, 0.5167], ["Sr", 0.5741, 0.0768, 0.628], ["O", 0.1987, 0.4191, 0.9421], ["Sr", 0.5107, 0.4812, 0.941], ["O", 0.0261, 0.6032, 0.6814], ["Sr", 0.5693, 0.0641, 0.5005], ["O", 0.3894, 0.4466, 0.5003], ["O", 0.7211, 0.2082, 0.6357], ["Sr", 0.2957, 0.2617, 0.4948], ["Sr", 0.9685, 0.748, 0.7672], ["O", 0.763, 0.5057, 0.8377], ["O", 0.1148, 0.6265, 0.9733], ["O", 0.0243, 0.9774, 0.8902], ["O", 0.6202, 0.1308, 0.9824], ["O", 0.4406, 0.7142, 0.8278], ["O", 0.5582, 0.2722, 0.72], ["O", 0.7952, 0.9891, 0.9559], ["O", 0.4661, 0.9869, 0.8836], ["O", 0.8764, 0.3488, 0.4035], ["O", 0.3632, 0.1224, 0.6201], ["Sr", 0.0964, 0.7217, 0.5459], ["O", 0.5137, 0.5816, 0.4376], ["Sr", 0.2057, 0.9868, 0.4506], ["Sr", 0.6744, 0.7906, 0.6306], ["O", 0.4428, 0.3, 0.9596], ["Sr", 0.2514, 0.479, 0.5492], ["Sr", 0.8125, 0.9061, 0.5496], ["Sr", 0.1778, 0.701, 0.7131], ["Sr", 0.1334, 0.9794, 0.76], ["Sr", 0.8159, 0.3007, 0.8523], ["O", 0.9647, 0.2512, 0.957], ["Sr", 0.1078, 0.8551, 0.8356], ["Sr", 0.73, 0.6369, 0.4936], ["O", 0.4962, 0.867, 0.7495], ["Sr", 0.7757, 0.5124, 0.7737], ["O", 0.2307, 0.2872, 0.5563], ["O", 0.9229, 0.6523, 0.5101], ["O", 0.3594, 0.8847, 0.4151], ["Sr", 0.0027, 0.7177, 0.9006], ["O", 0.5271, 0.2924, 0.8405], ["O", 0.2461, 0.839, 0.578], ["Sr", 0.0082, 0.5239, 0.8274], ["Sr", 0.5576, 0.6928, 0.7711], ["O", 0.7773, 0.4324, 0.953], ["Sr", 0.5425, 0.3843, 0.4624], ["Sr", 0.8495, 0.0745, 0.6158], ["O", 0.9733, 0.2645, 0.4994], ["O", 0.826, 0.3432, 0.7494], ["O", 0.2184, 0.5228, 0.843], ["O", 0.7613, 0.7595, 0.7742], ["O", 0.1616, 0.564, 0.4995], ["Sr", 0.6862, 0.8495, 0.718], ["O", 0.7056, 0.958, 0.5983], ["O", 0.4506, 0.7637, 0.502], ["Sr", 0.9291, 0.2043, 0.776], ["O", 0.7116, 0.7381, 0.5457], ["Sr", 0.2364, 0.7806, 0.9516], ["O", 0.9722, 0.5155, 0.8964], ["Sr", 0.7626, 0.5492, 0.9], ["Sr", 0.0294, 0.4858, 0.629], ["Sr", 0.0401, 0.7101, 0.4609], ["O", 0.9728, 0.8122, 0.9585], ["Sr", 0.0044, 0.79, 0.6553], ["O", 0.3683, 0.6249, 0.9517], ["Sr", 0.3041, 0.3151, 0.6164], ["O", 0.7172, 0.7691, 0.4452], ["O", 0.25, 0.0729, 0.5036], ["Sr", 0.2025, 0.4763, 0.4418], ["O", 0.0061, 0.3021, 0.8346], ["O", 0.7826, 0.0461, 0.5017], ["Sr", 0.5605, 0.7999, 0.8815], ["O", 0.6146, 0.6507, 0.7089], ["O", 0.8499, 0.4148, 0.6728], ["O", 0.1169, 0.307, 0.6339], ["O", 0.6797, 0.4387, 0.5047], ["O", 0.0474, 0.1403, 0.7258]]}, "definitions": "The barrier for holes is the channel's valence edge less the insulator's, and that for electrons is the insulator's conduction edge less the channel's. By our own rule, the glass's valence edge passes over one filled level for every 20 anions, which in oxides usually puts it 0.2 to 0.7 eV under the highest, and with nitrogen can put it further. Its conduction edge passes over up to as many empty levels that are spread over fewer than ten atoms.", "run_times": ["r²SCAN and HSE06 on the channel's crystal in our DFT code (8 atoms): 52 s on 16 vCPUs (AMD EPYC).", "melt, quench and vibrations of the glass with PET-MAD, 6 runs (100 atoms): 852 to 1,405 s each on 4 vCPUs (AMD EPYC, Intel Xeon).", "r²SCAN relaxation of the glass in our DFT code, 6 runs (100 atoms): 129 to 1,080 s each on 16 vCPUs (AMD EPYC, Intel Xeon).", "levels of the glass in our DFT code, once with HSE06 and twice with dielectric-dependent PBE0, 6 runs (100 atoms): 289 to 394 s each on 16 vCPUs (AMD EPYC, Intel Xeon).", "melt and quench of the insulator on the channel with PET-MAD, 10 runs (250 atoms): 715 to 1,162 s each on 16 vCPUs (AMD EPYC, Intel Xeon).", "r²SCAN relaxation of the stack in our DFT code, 10 runs (250 atoms): 519 to 1,511 s each on 16 vCPUs (Intel Xeon)."]}